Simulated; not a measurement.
{"formula": "AsSF", "space_group": "P2_1/m", "property": "point defect", "of": {"defect": "Cl on S's site"}, "method": {"name": "HSE06 supercell at one k-point, with the atoms held where r²SCAN+rVV10 left them after a search in PBEsol, and corrected for its size", "program": "VASP 6.6.1, with our DFT code for the band gap and the permittivities, and pydefect 0.10.1 for the correction"}, "notes": ["Charges from +1 to −1 were calculated, in a supercell of 48 atoms whose images lie 10.4 Å apart. There, at one mean-value k-point, away from Γ, VASP relaxed ten defect structures with PBEsol, and then, with r²SCAN+rVV10, the best at each charge that the defect held. A relaxation stops, often at its first step in the second functional, once it is predicted to gain under 4 meV more in the first or 8 meV in the second, and that gain is counted. One that runs out of steps may have up to 50 meV left. The size correction (after Kumagai and Oba) uses a static permittivity of 3.9 to 9.7 by axis.", "Only the nearest neighbours are listed, so longer bonds may be left out.", "The remaining notes are on the crystal's structure and ground state.", "The gap in r²SCAN+rVV10 is typically 20 to 30% too narrow, by our tests."], "caution": "Some of these results are doubtful; see the notes after them.", "values": {"host_band_gap_eV": 3.45, "stable_charges": [1, 0, -1], "transition_levels": [{"charges": "+1/0", "above_valence_band_eV": 1.26, "below_conduction_band_eV": 2.18}, {"charges": "0/-1", "above_valence_band_eV": 2.3, "below_conduction_band_eV": 1.15}]}, "structure": {"cell": {"a": 4.668, "b": 3.266, "c": 8.117, "beta": 92.7}, "sites": [["As", "2e", 0.2366, 0.25, 0.1702], ["S", "2e", 0.764, 0.25, 0.6393], ["F", "2e", 0.6166, 0.25, 0.1407]], "relaxed_in": "r²SCAN+rVV10", "starting_structure": "a calculated one from the Alexandria database"}, "ground_state": {"method": "r²SCAN+rVV10", "program": "our DFT code", "energy_above_hull_meV_per_atom": 54, "magnetic_order": "none"}, "notes_on_the_results": {"notes": ["VASP then ran HSE06 on three of the defect's structures and on the perfect cell, with the atoms held. Those are the states that were stable in r²SCAN or might become so, and the hybrid hasn't tested any other charge. The valence-band top is the perfect cell's highest level, moved by r²SCAN's step from its k-point to the true top, and the gap of 3.4 eV is HSE06's by our DFT code.", "As the Fermi level rises through the gap, the defect's charge goes from +1 to 0, then −1. (+1/0) lies 1.26 eV above the valence-band top and 2.18 eV below the conduction-band bottom. (0/−1) lies 2.30 eV above the valence-band top and 1.15 eV below the conduction-band bottom.", "Counting from the valence-band top, the study from r²SCAN+rVV10's energies, in the same gap, has (+1/0) at 1.26 eV; (0/−1) at 2.15 eV.", "At a charge of +1, it has 2 As at 2.38 Å, where S had 2 As at 2.25 Å, and lies 0.4 Å off the site. At a charge of 0, with one unpaired electron and 70% of the atoms' spin on one As, it has 1 As at 2.19 Å, where S had 2 As at 2.25 Å (of which 1 As is now 3.07 Å away), and lies 0.4 Å off the site. At a charge of −1, it has 1 As at 2.18 Å, where S had 2 As at 2.25 Å (of which 1 As is now 3.25 Å away), and lies 0.5 Å off the site.", "HSE06 often makes so wide a gap too narrow, by a few tenths of an eV or, in the widest, by over 2 eV, so levels may lie further from one edge or both than is given, and one just inside the true gap may be missed.", "The remaining notes are on the crystal's structure and ground state.", "The crystal's relaxation began in space group P-1 with 6 atoms in the primitive cell, and ended within 0.03 Å of the higher symmetry of space group P2_1/m.", "Started from a learned potential's guess instead, DFT relaxes the crystal into another form, with space group C2/m and 20.57 Å³ per atom, which is 5 meV per atom lower."], "on_the_method": {"known_error": "Twenty donors' levels were 0.13 eV from measured ones on average, but the eight deeper than 0.1 eV were 0.3 off and the worst 1.2."}}, "run_times": {"this_property": ["Our DFT code, r²SCAN single point, 2 runs (6 atoms): 9 s (80 k-points) and 17 s (324 k-points) on 4 vCPUs (AMD EPYC).", "Our DFT code, r²SCAN single point with band energies, 3 runs (6 atoms, 80 k-points): from 10 s (bands at 75 k-points) to 12 s (bands at 60 k-points) on 4 vCPUs (AMD EPYC), summing to 33 s.", "Our DFT code, HSE06 single point with band energies (6 atoms, 80 k-points, bands at 6 k-points): 47 s on 16 vCPUs (AMD EPYC).", "Our DFT code, r²SCAN single point with band energies (6 atoms, 144 k-points, bands at 4 k-points): 13 s on 4 vCPUs (Intel Xeon).", "Our DFT code, r²SCAN DFPT Γ-point phonons, permittivity and Born charges with their ground state (6 atoms, 120 k-points, further k-points of its own for the field's response): 19 s on 16 vCPUs (AMD EPYC).", "pydefect, finite-size charge corrections, 11 runs: 1 to 3 s each on 4 vCPUs (AMD EPYC), summing to 19 s.", "Its runs, timed or not, include those on the perfect crystal, and the semilocal search for the defect's structures."]}}